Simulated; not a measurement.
{"reaction": "[SnMe2]2 → 2 SnMe2", "what": "Splitting the dimer of dimethyltin, in the gas", "ligands": {"Me": "methyl"}, "about": "Each species is calculated as one uncharged molecule in vacuum, in its lowest form found, whatever its form in a real solid, liquid or vapour. Molecules are chosen to fill series, and some have never been made.", "series": ["Splitting the dimer of MMe2, in the gas", "Splitting the dimer of SnZ2, in the gas"], "method": {"program": "The DFT code, in Gaussian basis sets, with all electrons and scalar relativity (X2C).", "structures": "Shapes, conformers and spins were searched with the learned potential OrbMol-v2. The lowest few of each spin were then relaxed in PBE0-D3(BJ), which also gave the harmonic vibrations. That used x2c-TZVPPall on C and H, and the energies' basis on other atoms.", "energies": "Single points on those structures, each with a search for lower electronic states, in x2c-TZVPPall (quadruple zeta from K on) with added diffuse functions, and with no counterpoise correction. Open shells are unrestricted, and so is a singlet where that lowers it. Each species has the spin that is lowest in ωB97M-V, which is the main method. ωB97M(2) is a double hybrid.", "CCSD(T)": "On restricted Hartree–Fock orbitals, in x2c-TZVPPall, plus MP2's change on going to x2c-QZVPPall with added diffuse functions. Hf to Hg instead have cc-pwCVTZ-PP and cc-pwCVQZ-PP, with core potentials. The valence is correlated, with any shells just under it, and the rest is frozen. It isn't extrapolated to a complete basis.", "thermal_terms": "An ideal gas at 1 bar, of rigid rotors with PBE0-D3(BJ)'s unscaled harmonic vibrations. The entropy of modes under about 100 cm⁻¹ is damped by Grimme's formula. Only one conformer counts, so entropies and free energies of floppy molecules are rough. All the methods share these terms, and the spin–orbit shift.", "charges_and_bond_orders": "Intrinsic charges and spin populations come from the DFT code's own form of intrinsic atomic orbitals, and bond orders are Wiberg–Mayer indices in similar orbitals.", "spin_orbit_coupling": "Its shift is that of self-consistent two-component PBE0, in a triple-zeta basis with spin–orbit core potentials on heavy atoms. A light degenerate radical has its first-order lowering instead, and a free F, Cl or Br atom has its hydride's shift plus that lowering (an atom's from the DFT code's built-in PBE atom)."}, "check_against_measurements": "On 20 measured enthalpies of splitting dimers (halides of Li, Na, K, Al, Ga, In, Sn and Fe, and Al2Me6), ωB97M-V is off by a mean of 5 kJ/mol (3.1%), and passes the marks that were set beforehand. Its changes between like molecules are 14% off, and 28 of the 28 clear ones have the right sign. The other methods' mean errors are PBE0-D3(BJ) 3.7%, r²SCAN-D4 3.7%, ωB97M(2) 2.9%, CCSD(T) 1.5% on 12. CCSD(T)'s leaves out 2 cases with a free Cu atom or opposed spins, withheld by a rule made after this check showed that such values can be far off.", "check_of_the_search": "Of 139 random reactions that were searched again, with 2.5 times the effort and other random starts, 0 of 263 species and 2 of 32 saddles came out over 4 kJ/mol lower. The largest fall in a barrier was 41 kJ/mol (13%). The reaction enthalpies moved by a mean of 0.1 kJ/mol (0.04%). That leaves out 1 whose repeat hadn't ended.", "products_less_reactants": {"enthalpy_at_298_K_kJ_per_mol": {"ωB97M-V": 116.8, "PBE0-D3(BJ)": 129.0, "r²SCAN-D4": 123.9, "ωB97M(2)": 122.9, "CCSD(T)": 119.0}, "agreement": "The 5 values agree on its sign. They span 12 kJ/mol, or 10% of ωB97M-V's.", "its_parts_kJ_per_mol": {"ωB97M-V electronic energy": 127.6, "spin–orbit shift": -0.3, "PBE0-D3(BJ) zero-point energy": -10.0, "heating to 298 K": -0.6}, "PBE0-D3(BJ)_entropy_at_298_K_J_per_mol_K": 157, "ωB97M-V_Gibbs_energy_at_1_bar_kJ_per_mol": {"298 K": 70, "500 K": 36, "700 K": 2}, "D3(BJ)_dispersion's_part_of_PBE0's_value_kJ_per_mol": 12.3}, "ceilings_on_the_rate": {"method": "A rough ceiling, as no path was searched: the equilibrium constant, times the rate at which the two products would rejoin if every collision of hard spheres 5 Å across did so, and at most kT/h. A barrier to rejoining, a change of spin or the need to line up makes the real rate lower, perhaps by powers of ten. It's the forward rate alone, in the high-pressure limit, so a small molecule at a reactor's pressure can be far slower, and a surface far faster. The rates aren't checked against measurements, and an error of 10 kJ/mol changes one 8-fold at 300 °C. The methods share their entropies, whose error can be tenfold too, and isn't in the spread.", "200 °C": {"log10_of_the_rate_per_s": {"ωB97M-V": 4.9, "PBE0-D3(BJ)": 3.5, "r²SCAN-D4": 4.1, "ωB97M(2)": 4.2, "CCSD(T)": 4.6}, "spread_across_methods_in_powers_of_ten": 1.3, "in_ωB97M-V": {"set_by": "the products' parting", "ΔH_kJ_per_mol": 115, "log10_of_the_prefactor_of_exp(−ΔH/RT)_per_s": 17.6}}, "300 °C": {"log10_of_the_rate_per_s": {"ωB97M-V": 7.2, "PBE0-D3(BJ)": 6.0, "r²SCAN-D4": 6.5, "ωB97M(2)": 6.6, "CCSD(T)": 6.9}, "spread_across_methods_in_powers_of_ten": 1.1, "in_ωB97M-V": {"set_by": "the products' parting", "ΔH_kJ_per_mol": 114, "log10_of_the_prefactor_of_exp(−ΔH/RT)_per_s": 17.5}}, "400 °C": {"log10_of_the_rate_per_s": {"ωB97M-V": 8.7, "PBE0-D3(BJ)": 7.8, "r²SCAN-D4": 8.2, "ωB97M(2)": 8.3, "CCSD(T)": 8.6}, "spread_across_methods_in_powers_of_ten": 0.9, "in_ωB97M-V": {"set_by": "the products' parting", "ΔH_kJ_per_mol": 112, "log10_of_the_prefactor_of_exp(−ΔH/RT)_per_s": 17.5}}}, "species": [{"species": "[SnMe2]2", "name": "dimethyltin dimer", "formula": "C4H12Sn2", "spin": "singlet", "starts_relaxed": {"by the learned potential": 48, "by DFT, until clearly higher": 4}, "in_PBE0-D3(BJ)": {"bonds_to_the_centre": [{"ligand": "Me", "count": 3, "distances_Å": {"Sn–C": 2.16}, "bond_order": 0.89, "relaxed_force_constant_N_per_m": 202, "ligand's_intrinsic_charge_e": -0.29}, {"ligand": "Me", "count": 1, "distances_Å": {"Sn–C": 2.198}, "bond_order": 0.95, "relaxed_force_constant_N_per_m": 173, "ligand's_intrinsic_charge_e": -0.29}], "angles_degrees": {"C–Sn–C": [105, 106]}, "distance_between_the_centres_Å": 2.877, "bond_order_between_the_centres": 0.94, "centre's_charge_e": {"intrinsic": 0.82, "Bader": 1.07}, "dipole_moment_D": 0.58, "highest_filled_level_eV": -5.6, "orbital_gap_eV": 2.81, "zero_point_energy_kJ_per_mol": 374.6, "entropy_at_298_K_J_per_mol_K": 492, "strongest_harmonic_infrared_bands_[cm⁻¹,km/mol]": [[516, 64], [721, 41], [774, 200], [3054, 60], [3150, 54]], "atoms_Å": "Sn 0.000 0.000 0.000; C -2.096 0.454 -0.257; H -2.664 -0.454 -0.459; H -2.484 0.916 0.652; H -2.238 1.145 -1.089; C 0.142 -1.250 1.763; H 1.185 -1.475 1.985; H -0.397 -2.186 1.619; H -0.292 -0.722 2.613; Sn 1.352 -1.188 -2.245; C 3.138 -1.498 -1.002; H 3.957 -1.932 -1.573; H 3.464 -0.550 -0.565; H 2.887 -2.165 -0.172; C 0.958 1.866 0.543; H 0.872 2.597 -0.261; H 2.014 1.703 0.760; H 0.475 2.267 1.435"}}, {"species": "SnMe2", "name": "dimethyltin", "formula": "C2H6Sn", "spin": "singlet", "spins_tried": ["singlet", "triplet"], "starts_relaxed": {"by the learned potential": 22, "by DFT, until clearly higher": 2}, "in_PBE0-D3(BJ)": {"bonds_to_the_centre": [{"ligand": "Me", "count": 2, "distances_Å": {"Sn–C": 2.19}, "bond_order": 0.93, "relaxed_force_constant_N_per_m": 180, "ligand's_intrinsic_charge_e": -0.32}], "angles_degrees": {"C–Sn–C": [93]}, "centre's_charge_e": {"intrinsic": 0.64, "Bader": 0.89}, "dipole_moment_D": 0.28, "highest_filled_level_eV": -5.94, "orbital_gap_eV": 3.62, "zero_point_energy_kJ_per_mol": 182.3, "entropy_at_298_K_J_per_mol_K": 324, "strongest_harmonic_infrared_bands_[cm⁻¹,km/mol]": [[479, 51], [490, 37], [3030, 27], [3111, 33], [3150, 24]], "atoms_Å": "Sn 0.000 0.000 0.000; C 2.127 0.519 0.016; H 2.341 1.459 -0.491; H 2.690 -0.284 -0.472; H 2.482 0.579 1.049; C 0.331 -1.823 1.167; H 1.068 -2.450 0.658; H -0.580 -2.399 1.327; H 0.755 -1.550 2.138"}}], "notes_on_the_results": {"remarks": ["The dimer is held by a bond between its centres, with no bridge."]}, "run_times": ["search over shapes, conformers and spins, with the learned potential OrbMol-v2, 2 runs (9 to 18 atoms): 59 to 153 s each on 4 vCPUs (AMD EPYC).", "PBE0-D3(BJ) relaxations and vibrations, in the DFT code (18 atoms): 517 s on 8 vCPUs (AMD EPYC).", "single points in four functionals, with PBE0's charges and bond orders, in the DFT code (18 atoms): 293 s on 8 vCPUs (AMD EPYC).", "PBE0-D3(BJ) relaxations and vibrations, in the DFT code (9 atoms): 97 s on 4 vCPUs (AMD EPYC).", "single points in four functionals, with PBE0's charges and bond orders, in the DFT code (9 atoms): 80 s on 4 vCPUs (AMD EPYC).", "PBE0 single points without and with spin–orbit coupling, in the DFT code (18 atoms): 25 s on 8 vCPUs (AMD EPYC).", "CCSD(T) in a triple-zeta basis, and MP2 in a quadruple-zeta one, in the DFT code (18 atoms): 448 s on 16 vCPUs (AMD EPYC).", "PBE0 single points without and with spin–orbit coupling, in the DFT code (9 atoms): 10 s on 4 vCPUs (AMD EPYC).", "CCSD(T) in a triple-zeta basis, and MP2 in a quadruple-zeta one, in the DFT code (9 atoms): 25 s on 8 vCPUs (AMD EPYC)."]}